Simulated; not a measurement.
{"formula": "YSn3", "space_group": "Pm-3m", "property": "optical response and colour of a metal", "method": {"name": "r²SCAN", "program": "dft", "known_error": "In our tests on 21 metals, its reflectance near 633 nm missed the measured one by 4 percentage points in the median, but by 19 to 28 in copper, TiN and AuAl₂, and in an earlier test by 38 in VN."}, "notes": ["The spectrum is that of independent particles, without local fields or spin–orbit coupling. The free electrons' damping isn't calculated, but taken as 0.1 eV. The transitions between bands are smeared by 0.1 eV, and their lifetimes, which would smooth peaks and dips, are left out.", "A reflectance is a flat surface's at normal incidence, and the colour is that of its mirror reflection in daylight. They and ε are means over polarisations. The film is free-standing and has that mean ε, and the sunlight is AM1.5G. The sphere is far smaller than the wavelength, and a value for a range is a mean over photon energy.", "The lowest plasmon is taken as the first energy at which ε₁ rises through zero with an ε₂ under 2, or under 5 if that zero is sharp. The strongest peak of energy loss can lie far higher. Over 8 eV ε₁ often grazes zero, so the plasmon can be many eV wide, and another zero could have counted. Its energy hasn't been tested against measurement.", "The remaining notes are on the crystal's structure and ground state.", "The measured crystal that matches it was made under high pressure, and may be only metastable at normal pressure.", "A real form can lie above another if it is made at high pressure or temperature. DFT can also misrank two forms, as r²SCAN puts rutile above anatase, and hcp Co above bcc.", "r²SCAN puts grey tin, the reference for Sn, about 0.1 eV per atom too far below white tin, the metal (against the real difference in Mehl et al., arXiv:2010.07168). So a metal's formation energy can be about 0.1 eV too high for each Sn atom, as our fit to measured intermetallics also finds, with a wide scatter. That changes its energy above the hull only where elemental Sn is a competing phase."], "caution": "The crystal's structure or ground state is in some doubt; see the notes after the results.", "structure": {"cell": {"a": 4.696}, "sites": [["Y", "1a", 0, 0, 0], ["Sn", "3c", 0, 0.5, 0.5]], "relaxed_in": "r²SCAN", "starting_structure": "a measured one from the Crystallography Open Database"}, "values": {"unscreened_plasma_energy_of_free_electrons_eV": 7.66, "lowest_plasmon_eV": 13.95, "interband_onset_eV": null, "reflectance_percent": {"450 nm": 70, "550 nm": 73, "633 nm": 72, "650 nm": 74}, "permittivity_at_633_nm": {"ε1": -18, "ε2": 24}, "interband_ε2": {"0.5 eV": 92, "0.75 eV": 43, "1 eV": 45, "1.25 eV": 40, "1.5 eV": 33, "2 eV": 24, "3 eV": 13, "5 eV": 7.3}, "plasmonic_quality_−ε1/ε2_at_633_nm": 0.74, "colour_CIELAB": {"L*": 88, "a*": -1, "b*": 2, "C*": 2}, "sunlight_absorbed_by_an_opaque_piece_percent": 23, "daylight_through_a_10_nm_film_percent": 16, "absorption_of_a_small_sphere_in_water_um2_per_um3": {"400 to 700 nm": 11, "700 to 1350 nm": 2.6}, "mean_interband_ε2_from_800_to_2500_nm": 47}, "ground_state": {"method": "r²SCAN", "program": "dft", "energy_above_hull_meV_per_atom": 82, "magnetic_order": "none"}, "notes_on_the_results": {"notes": ["With the transitions between bands, the lowest plasmon lies at 13.95 eV, where the mean ε₁ rises through zero and ε₂, with the free electrons' part, is 0.14.", "The mean ε₂ of the transitions between bands is already over 1 at 0.3 eV, the lowest energy that is looked at, so no onset is given. A clear window, in which it stays under 1 just above the plasmon, is looked for only where the plasmon lies under 5 eV.", "The absorption of a small sphere of it in water has no strong, clear peak between 0.5 and 5 eV, but rises to 66 μm² per μm³ by 5 eV. The sphere's plasmon needs ε₁ near −3.5 and a small ε₂.", "The remaining notes are on the crystal's structure and ground state.", "Another structure of this formula, one built by analogy with a form of YGe₃, in space group Cmcm, lies 77 meV per atom below the crystal."]}, "run_times": {"this_property": ["r²SCAN single point with independent-particle optics (4 atoms, 9×9×9 k-mesh, 35 empty bands): 92 s on 4 vCPUs (AMD EPYC)."]}}